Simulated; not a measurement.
{"material": "amorphous SiO₂/largely crystalline HfO₂ with an oxide layer of 75% Be and 25% Th", "family": "dipole layers between amorphous silica and largely crystalline hafnia", "design": {"dopant": "Be", "codopant": "Th", "share": 25}, "added_cations_1e14_per_cm2": {"Be": 5.44, "Th": 1.81}, "method": "Learned potentials made this structure. NEP89 quenched the two films, and PET-MAD relaxed them, and then, with every mass set to 25 u, melted the middle of the stack at 5000 K, held it at 3200 K for 4.5 ps, cooled it to 1400 K in 9 ps and then to 100 K, and relaxed it. r²SCAN at 500 eV (PAW, Γ point, dipole correction) then relaxed it for up to 12 steps, towards 0.12 eV/Å. Atoms tagged 0 stayed where the potentials put them, and those tagged 2 moved as one body. The undoped stacks' and crystalline oxides' values were calculated beforehand in the DFT code, with the same PAW files. A threshold shift is the vacuum step of a blank, which is the same stack with a layer of HfO₂, less this stack's.", "check_against_measurements": "This method missed its check: for six elements, differences between mean shifts were 0.32 V off, where 0.25 was allowed and predicting no change gives 0.44. That supports a large change's direction, and not its size. The other quantities are unchecked. No measured shift was compared for Be. No measured shift was compared for Th.", "limits": "There is no silicon channel, gate metal or fixed charge, and the layer was put at the interface by hand. The potentials have no explicit long-range electrostatics. PET-MAD's energies favour large dipoles more than r²SCAN's do, so it probably exaggerates differences between layers. The slab's free faces can set its gap. The melt's height is fixed by an assumed volume for each oxide, which the added thickness mostly repeats.", "note": "This is one small glass. Its step scatters from glass to glass by 0.6 to 1.2 V, depending on the layer, so only the mean of many is a prediction. A state's shares are as the DFT code divides it among the atoms, and another division would give other shares.", "zero_of_the_shifts": "The blank only adds HfO₂ to HfO₂, which should shift nothing, yet its vacuum step lies 0.26 ± 0.05 V from that of the stack with no layer, for an unknown cause. So the zero of these shifts is unsure by about that much, and those from the blank were mostly more negative than the measured ones. This layer's mean shift is negative from the blank and positive from the stack with no layer, so the calculation doesn't show which way it moves a threshold.", "threshold_shift_of_all_cells_V": {"mean": -0.109, "standard_error": 0.065, "cells": 127, "mean_from_the_stack_with_no_layer": 0.157}, "r2SCAN": {"vacuum_step_hafnia_less_silica_eV": 0.647, "slab_gap_eV": 3.709, "highest_filled_state_shares": {"O": 0.95, "Si": 0.0, "Hf": 0.04, "Be": 0.01, "Th": 0.0}, "lowest_empty_state_shares": {"O": 0.62, "Si": 0.2, "Hf": 0.04, "Be": 0.02, "Th": 0.12}, "threshold_shift_V": -1.101, "largest_force_left_eV_per_angstrom": 0.087, "dopants": {"Be": {"effective_coordination_number": 3.13, "oxygen_bond_angstrom": 1.575, "share_of_its_oxygens_on_Si": 0.5, "share_of_its_oxygens_on_Hf": 0.56}, "Th": {"effective_coordination_number": 4.97, "oxygen_bond_angstrom": 2.301, "share_of_its_oxygens_on_Si": 0.38, "share_of_its_oxygens_on_Hf": 0.69}}, "Si_O_Si_bridges": 40, "oxygens_on_one_Si": 16, "O_O_bonds": 0}, "structure_from_the_learned_potentials": {"cell_angstrom": [10.5, 10.5, 29.0], "elements": "O O Si Si Si O O O Si O O Si O O Si O Si O Si Si O O O O O Si O Si O O O O Si O Si Si O O Si O O O O Si O O O O O O Si O O Si O O O O O O Si O Si O Si Si O O O Si Si O O O O O O O Hf O O Hf O Hf O Hf Hf O Hf O Hf Hf O O Hf O O O Hf O O O O O O Hf O O Hf O O Hf O O Hf O Hf O Hf O Hf Hf Hf O Hf O Hf O O O Hf O O O O O O O O O Hf O O Hf Be Be O O Be Th Be O O O O O O Be Th Be O O", "tags": "111000111001100110111010000111100000001000100111101011110011111010111000221111211121221112211211222122211221112111112111122122111212121122111112111111111111111111", "positions_angstrom": [[5.348, 8.979, 10.94], [9.588, 0.836, 10.853], [0.533, 6.06, 11.341], [5.177, 0.056, 7.238], [10.236, 8.836, 7.623], [8.065, 0.122, 8.937], [2.563, 3.638, 13.138], [3.569, 0.369, 10.593], [6.352, 2.378, 11.813], [1.141, 4.42, 8.017], [4.697, 5.555, 6.057], [1.4, 3.206, 12.105], [7.986, 2.51, 12.166], [2.021, 5.082, 5.652], [1.091, 3.98, 6.451], [1.516, 6.819, 12.335], [5.487, 0.871, 14.395], [6.965, 6.523, 7.2], [9.094, 10.038, 10.027], [4.688, 3.99, 9.624], [1.04, 6.265, 9.797], [5.476, 10.496, 8.8], [7.958, 6.924, 9.542], [4.266, 1.364, 6.838], [8.49, 2.088, 7.208], [3.159, 6.142, 6.183], [2.283, 10.496, 5.867], [5.125, 10.413, 10.355], [0.532, 4.457, 11.616], [1.929, 2.362, 10.82], [2.498, 5.85, 14.763], [9.384, 10.019, 6.827], [2.674, 8.983, 6.381], [4.204, 9.258, 6.958], [2.622, 1.268, 6.851], [8.585, 3.684, 6.864], [8.774, 4.814, 8.044], [2.877, 6.382, 7.77], [2.877, 1.576, 9.769], [6.706, 0.15, 6.631], [2.934, 7.616, 5.499], [1.292, 8.655, 7.212], [2.363, 8.811, 14.032], [8.154, 0.487, 7.358], [1.854, 2.555, 6.272], [8.526, 8.96, 11.189], [3.304, 4.872, 9.809], [0.446, 9.262, 12.525], [5.684, 3.621, 10.946], [9.471, 7.399, 7.431], [3.369, 4.62, 14.221], [7.084, 4.106, 6.273], [6.82, 7.008, 11.984], [9.307, 1.536, 12.285], [6.135, 0.978, 11.081], [6.658, 10.314, 14.352], [10.009, 3.853, 6.018], [5.543, 4.683, 8.42], [4.85, 7.854, 13.347], [9.487, 6.536, 11.577], [8.143, 7.285, 11.094], [4.845, 5.086, 13.612], [4.008, 8.902, 14.3], [2.164, 1.002, 8.41], [1.898, 1.46, 16.961], [2.068, 5.464, 8.833], [0.266, 2.171, 12.797], [4.075, 2.543, 9.25], [5.703, 2.198, 13.344], [8.352, 6.4, 8.063], [6.032, 5.204, 6.947], [10.206, 9.215, 9.204], [9.338, 3.319, 21.857], [1.832, 10.179, 21.238], [1.819, 1.685, 19.837], [1.709, 8.183, 17.36], [7.843, 3.917, 16.854], [4.223, 6.913, 17.773], [3.275, 8.58, 21.686], [5.398, 1.647, 15.824], [4.673, 1.464, 19.97], [8.38, 9.977, 15.353], [9.917, 8.663, 23.501], [5.719, 3.519, 20.426], [1.863, 1.584, 23.163], [3.044, 1.543, 21.5], [8.784, 1.799, 17.58], [5.182, 5.585, 20.512], [5.963, 7.131, 16.632], [4.092, 3.361, 21.652], [8.65, 1.4, 21.652], [0.448, 0.12, 19.627], [7.103, 6.725, 18.349], [6.774, 4.736, 22.397], [5.91, 10.259, 20.619], [0.526, 0.946, 17.672], [9.729, 7.013, 21.615], [7.176, 7.726, 23.428], [5.9, 6.6, 22.476], [9.446, 1.454, 19.728], [9.843, 10.154, 21.361], [1.468, 3.535, 21.363], [1.944, 8.631, 23.316], [7.554, 4.603, 19.773], [7.647, 9.166, 19.913], [0.589, 6.906, 23.076], [1.686, 6.795, 21.378], [5.214, 9.858, 18.557], [8.526, 8.467, 18.336], [9.408, 6.128, 15.014], [1.856, 5.01, 23.386], [5.013, 1.409, 17.98], [3.816, 3.808, 15.565], [9.253, 0.308, 13.366], [0.871, 0.039, 14.134], [2.799, 8.301, 19.691], [8.683, 5.223, 21.617], [6.858, 2.057, 21.11], [1.123, 3.578, 19.271], [3.125, 0.431, 17.392], [1.109, 6.921, 19.117], [2.986, 5.156, 21.677], [0.475, 3.368, 23.057], [6.748, 6.404, 14.743], [8.346, 8.522, 22.023], [9.859, 1.403, 23.344], [3.526, 8.82, 17.882], [10.293, 5.24, 19.782], [10.008, 3.452, 18.01], [7.342, 10.316, 22.021], [3.58, 4.815, 17.496], [9.879, 5.194, 23.398], [6.92, 1.673, 18.259], [5.36, 8.371, 21.239], [7.413, 6.828, 21.002], [8.593, 8.383, 13.858], [3.905, 6.746, 22.738], [4.271, 0.004, 21.924], [7.575, 8.348, 16.408], [10.441, 8.671, 19.252], [8.789, 5.062, 18.227], [1.723, 1.357, 15.352], [2.594, 5.014, 19.565], [0.651, 10.253, 22.951], [8.266, 7.018, 14.53], [9.339, 9.161, 12.754], [5.488, 5.21, 16.656], [4.174, 0.004, 13.956], [5.683, 8.074, 12.023], [0.753, 6.94, 15.682], [5.663, 6.429, 13.594], [8.485, 1.518, 15.64], [9.772, 6.802, 17.762], [4.803, 3.488, 18.48], [8.753, 10.227, 17.452], [10.471, 9.464, 15.384], [2.273, 2.961, 17.561], [6.566, 6.152, 19.822], [6.386, 3.839, 15.281], [1.541, 8.237, 12.742], [1.592, 5.614, 17.483], [4.468, 8.56, 15.827]]}, "structure_after_r2SCAN": {"cell_angstrom": [10.5, 10.5, 29.0], "elements": "O O Si Si Si O O O Si O O Si O O Si O Si O Si Si O O O O O Si O Si O O O O Si O Si Si O O Si O O O O Si O O O O O O Si O O Si O O O O O O Si O Si O Si Si O O O Si Si O O O O O O O Hf O O Hf O Hf O Hf Hf O Hf O Hf Hf O O Hf O O O Hf O O O O O O Hf O O Hf O O Hf O O Hf O Hf O Hf O Hf Hf Hf O Hf O Hf O O O Hf O O O O O O O O O Hf O O Hf Be Be O O Be Th Be O O O O O O Be Th Be O O", "tags": "111000111001100110111010000111100000001000100111101011110011111010111000221111211121221112211211222122211221112111112111122122111212121122111112111111111111111111", "positions_angstrom": [[5.374, 9.024, 10.911], [9.598, 0.888, 10.799], [0.52, 6.129, 11.281], [5.177, 0.056, 7.238], [10.236, 8.836, 7.623], [8.065, 0.122, 8.937], [2.524, 3.71, 13.051], [3.573, 0.418, 10.596], [6.354, 2.441, 11.755], [1.141, 4.42, 8.017], [4.697, 5.555, 6.057], [1.362, 3.273, 12.034], [7.984, 2.588, 12.072], [2.021, 5.082, 5.652], [1.091, 3.98, 6.451], [1.511, 6.901, 12.249], [5.444, 0.962, 14.288], [6.965, 6.523, 7.2], [9.108, 10.064, 10.022], [4.671, 4.013, 9.617], [1.03, 6.313, 9.736], [5.476, 10.496, 8.8], [7.95, 6.947, 9.522], [4.266, 1.364, 6.838], [8.49, 2.088, 7.208], [3.159, 6.142, 6.183], [2.283, 10.496, 5.867], [5.128, 10.457, 10.355], [0.507, 4.525, 11.531], [1.892, 2.407, 10.763], [2.383, 5.913, 14.693], [9.384, 10.019, 6.827], [2.674, 8.983, 6.381], [4.204, 9.258, 6.958], [2.622, 1.268, 6.851], [8.585, 3.684, 6.864], [8.774, 4.814, 8.044], [2.877, 6.382, 7.77], [2.869, 1.607, 9.762], [6.706, 0.15, 6.631], [2.934, 7.616, 5.499], [1.292, 8.655, 7.212], [2.316, 8.926, 13.917], [8.154, 0.487, 7.358], [1.854, 2.555, 6.272], [8.492, 9.01, 11.159], [3.288, 4.89, 9.813], [0.378, 9.311, 12.444], [5.678, 3.683, 10.909], [9.471, 7.399, 7.431], [3.282, 4.708, 14.148], [7.084, 4.106, 6.273], [6.809, 7.056, 11.942], [9.287, 1.604, 12.219], [6.141, 1.044, 11.026], [6.611, 10.404, 14.203], [10.009, 3.853, 6.018], [5.543, 4.683, 8.42], [4.785, 7.946, 13.27], [9.481, 6.597, 11.536], [8.129, 7.336, 11.07], [4.739, 5.198, 13.528], [3.949, 9.026, 14.191], [2.164, 1.002, 8.41], [1.779, 1.628, 16.833], [2.068, 5.464, 8.833], [0.226, 2.258, 12.722], [4.058, 2.572, 9.222], [5.679, 2.295, 13.257], [8.352, 6.4, 8.063], [6.032, 5.204, 6.947], [10.206, 9.215, 9.204], [9.201, 3.487, 21.727], [1.695, 10.348, 21.108], [1.694, 1.848, 19.701], [1.568, 8.34, 17.224], [7.688, 4.004, 16.833], [4.08, 7.079, 17.662], [3.138, 8.748, 21.557], [5.323, 1.727, 15.709], [4.544, 1.636, 19.854], [8.311, 10.115, 15.278], [9.78, 8.832, 23.372], [5.589, 3.686, 20.314], [1.726, 1.753, 23.033], [2.907, 1.712, 21.37], [8.654, 1.969, 17.475], [5.052, 5.758, 20.37], [5.838, 7.284, 16.568], [3.955, 3.53, 21.523], [8.512, 1.569, 21.523], [0.32, 0.284, 19.503], [6.988, 6.874, 18.237], [6.636, 4.904, 22.268], [5.773, 10.425, 20.504], [0.411, 1.122, 17.548], [9.592, 7.182, 21.486], [7.038, 7.895, 23.298], [5.763, 6.768, 22.347], [9.333, 1.642, 19.602], [9.706, 10.323, 21.232], [1.33, 3.704, 21.234], [1.807, 8.8, 23.187], [7.422, 4.775, 19.65], [7.513, 9.341, 19.778], [0.452, 7.074, 22.947], [1.549, 6.964, 21.248], [5.053, 10.004, 18.454], [8.407, 8.634, 18.231], [9.261, 6.146, 14.952], [1.718, 5.179, 23.256], [4.885, 1.547, 17.873], [3.75, 3.875, 15.466], [9.21, 0.385, 13.295], [0.844, 0.118, 14.045], [2.652, 8.468, 19.556], [8.546, 5.392, 21.488], [6.728, 2.237, 20.992], [0.984, 3.734, 19.148], [3.006, 0.595, 17.25], [0.978, 7.102, 19.002], [2.849, 5.324, 21.548], [0.338, 3.536, 22.928], [6.644, 6.542, 14.689], [8.208, 8.691, 21.893], [9.722, 1.571, 23.215], [3.374, 8.98, 17.763], [10.148, 5.408, 19.654], [9.892, 3.622, 17.869], [7.205, 10.485, 21.891], [3.456, 4.964, 17.395], [9.742, 5.362, 23.268], [6.796, 1.741, 18.157], [5.222, 8.54, 21.11], [7.277, 7.004, 20.868], [8.561, 8.448, 13.818], [3.768, 6.915, 22.608], [4.134, 0.172, 21.795], [7.416, 8.556, 16.329], [10.314, 8.824, 19.161], [8.67, 5.225, 18.116], [1.615, 1.509, 15.22], [2.473, 5.151, 19.429], [0.514, 10.421, 22.821], [8.16, 7.088, 14.456], [9.302, 9.23, 12.729], [5.343, 5.375, 16.54], [4.129, 0.116, 13.804], [5.689, 8.125, 11.999], [0.597, 7.026, 15.603], [5.53, 6.527, 13.601], [8.341, 1.659, 15.526], [9.647, 6.973, 17.622], [4.701, 3.628, 18.333], [8.701, 10.383, 17.35], [10.409, 9.605, 15.303], [2.138, 3.129, 17.429], [6.45, 6.294, 19.706], [6.267, 3.938, 15.242], [1.49, 8.318, 12.667], [1.462, 5.776, 17.363], [4.371, 8.721, 15.723]]}, "run_times": ["melt and quench of 2 cells with the learned potential PET-MAD, 64 runs (162 atoms): 2,350 to 7,315 s each on 4 vCPUs (AMD EPYC, Intel Xeon).", "r²SCAN relaxation, 128 runs (162 atoms): 141 to 1,270 s each on 16 vCPUs (AMD EPYC, Intel Xeon).", "HSE06 single point, 4 runs (162 atoms): 645 to 1,052 s each on 16 vCPUs (AMD EPYC, Intel Xeon)."]}